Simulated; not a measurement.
{"formula": "Bi2SiO5", "space_group": "Cmc2_1", "property": "Pockels effect", "method": {"name": "r²SCAN perturbation theory for χ⁽²⁾, the Raman tensors, the Born charges and the vibrations at Γ, in a clamped cell at 0 K and at low optical frequency", "program": "The DFT code, with our own scripts for combining those by Veithen, Gonze and Ghosez's formula", "known_error": "In our tests on ten bulk crystals with gaps over 1.5 eV in r²SCAN, a main entry was typically 16% from the measured one and 0.6 to 1.3 times it, but three or four times off against films of AlN and GaN, and other entries were rougher."}, "notes": ["r is in Voigt's notation, with x, y and z along a, b and c. Symmetry gives the entries that aren't listed, and all change sign in the inverted crystal.", "Each largest value is over all polarisations of the light and directions of the field. The field's sense, which isn't given, is the one that makes r positive, and its parts' signs follow that.", "A field E changes the refractive index n by −n³rE/2.", "A direction in square brackets is a lattice vector's.", "Where a cation has a lone pair, as Pb, Bi and Sn can, r²SCAN can greatly overstate the polar distortion, as it did in PbTiO₃ and Sn₂P₂S₆.", "The tests that give the known error had no compound of Bi.", "The values leave out spin–orbit coupling.", "The remaining notes are on the crystal's structure and ground state.", "With spin–orbit coupling a gap in r²SCAN is usually too narrow, so it needn't be nearer the real one than the gap without."], "values": {"largest_r_pm_per_V": 10.6, "largest_n3r_pm_per_V": 110, "largest_n3r_over_the_permittivity_along_the_field_pm_per_V": 2.6, "of_the_largest_r": {"light_polarised": "along [011]", "field": "at θ = 40° from z and φ = 90° from x", "electrons_part_pm_per_V": 0.58, "ions_part_pm_per_V": 10.1, "clamped_permittivity_along_the_field": 43.6, "vibrations_that_give_most": [{"frequency_cm-1": 59, "part_pm_per_V": 3.49, "kinetic_energy": "78% on Bi and 15% on O"}, {"frequency_cm-1": 78, "part_pm_per_V": 2.53, "kinetic_energy": "43% on Bi, 37% on O and 21% on Si"}, {"frequency_cm-1": 126, "part_pm_per_V": 1.85, "kinetic_energy": "83% on O and 15% on Bi"}]}, "of_the_largest_n3r_over_the_permittivity": {"light_polarised": "along [011]", "field": "at θ = 51° from z and φ = 143° from x", "refractive_index": 2.177, "r_pm_per_V": 8.29, "electrons_part_pm_per_V": 0.45, "ions_part_pm_per_V": 7.85, "clamped_permittivity_along_the_field": 32.9, "vibrations_that_give_most": [{"frequency_cm-1": 59, "part_pm_per_V": 2.51, "kinetic_energy": "78% on Bi and 15% on O"}, {"frequency_cm-1": 78, "part_pm_per_V": 2.09, "kinetic_energy": "43% on Bi, 37% on O and 21% on Si"}]}, "r_pm_per_V": {"r23": 8.55, "r33": 7.63, "r42": 6.89, "r13": 2.03, "r51": 0.27}, "electrons_parts_pm_per_V": {"r23": 0.47, "r33": 0.25, "r42": 0.47, "r13": -0.07, "r51": -0.06}, "ions_parts_pm_per_V": {"r23": 8.08, "r33": 7.38, "r42": 6.42, "r13": 2.09, "r51": 0.33}, "refractive_indices_for_light_polarised": {"along a": 2.043, "along b": 2.171, "along c": 2.184}}, "structure": {"cell": {"a": 15.232, "b": 5.491, "c": 5.341}, "sites": [["Bi", "8b", 0.1654, 0.2186, 0], ["Si", "4a", 0, 0.3224, 0.4383], ["O", "4a", 0, 0.4777, 0.7037], ["O", "8b", 0.0909, 0.1742, 0.418], ["O", "8b", 0.2512, 0.4865, 0.2249]], "relaxed_in": "r²SCAN", "starting_structure": "a calculated one from the Materials Project"}, "ground_state": {"method": "r²SCAN", "program": "dft", "energy_above_hull_meV_per_atom": 11, "magnetic_order": "none"}, "notes_on_the_results": {"notes": ["The electrons' response keeps r²SCAN's own gap, which is about 3.3 eV on its k-mesh, though a mesh can miss the band edges. The cell is clamped, as above its acoustic resonances, so the part that a piezoelectric strain adds is left out.", "The product n³r is largest for about the same light and field as r.", "The remaining notes are on the crystal's structure and ground state.", "Without spin–orbit coupling, a wide gap in r²SCAN of an oxide of Bi is typically within about 10% of the measured edge of absorption."]}, "run_times": {"this_property": ["r²SCAN DFPT Raman tensors and χ⁽²⁾ with their ground state (16 atoms, 3×3×3 k-mesh, 6×6×6 k-mesh for the field's response in a reduced basis): 11 min on 16 vCPUs (AMD EPYC).", "r²SCAN DFPT Γ-point phonons, permittivity and Born charges with their ground state (16 atoms, 36 k-points, 192-point k-mesh for the field's response in a reduced basis): 3.1 min on 16 vCPUs (AMD EPYC).", "Together these used 3.9 vCPU-hours."]}}